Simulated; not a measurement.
{"material": "Hf0.5Zr0.5O2 with La on 6.25% of the cation sites, Ga on 6.25% of the cation sites and compensating vacancies on 3.12% of the O sites, stress-free", "series": ["Hf0.5Zr0.5O2 with 2 La on cation sites, 2 X on cation sites and 2 anion vacancies, in a cell of 32 formula units, stress-free: the element X changes", "Hf0.5Zr0.5O2 with n La on cation sites, n Ga on cation sites and n anion vacancies, in a cell of 32 formula units, stress-free: the number n changes", "Fluorite oxides with 2 La on cation sites, 2 Ga on cation sites and 2 anion vacancies, in a cell of 32 formula units, stress-free: the host changes", "Hf0.5Zr0.5O2 with 2 X on cation sites, 2 Ga on cation sites and 2 anion vacancies, in a cell of 32 formula units, stress-free: the element X changes"], "method": "Plane-wave PAW DFT in our DFT code, with static nuclei, in a neutral periodic cell of 32 formula units, Hf14Zr14La2Ga2O62. Structures were searched with the learned potential PET-MAD, which also proposed the steps, and relaxed on r²SCAN+rVV10's forces at the k-point (¼, ¼, ¼). Values in r²SCAN, PBEsol and LDA are each relaxed again in that functional, on its own lattice, and HSE06's are single points on the r²SCAN+rVV10 structures. Energies, gaps and charges are taken on four k-points that include Γ, after a search for lower electronic states, which also tries spin in the main method, and in the others if the gap is narrow. A gap is between the last filled and the first empty level there, a defect's included. The smooth cutoff is centred at 570 eV, or 510 eV in HSE06. The cell's edges are free and its angles held, but for the monoclinic phase's own. The polar phase's long axis is a, its polar and spacer layers alternate along b, and its polar axis is c. Space groups are those of the pure oxides. Each phase was tested for a plateau by relaxing its atoms further, towards 0.001 eV/Å, and then its cell if they moved, and any fall of over 0.5 meV per formula unit was kept. The cations are in one fixed quasi-random arrangement. Coordinations are Hoppe's effective ones, with their weighted bond lengths. PET-MAD tried each compensating vacancy or guest anion on each site in turn, separately in each stress-free phase. With several such vacancies that reaches only a few of their arrangements, so a phase's lowest one may lie several to tens of meV per formula unit under the one that is given. The search for the tetragonal phase leans against forms in which Hf and Zr lose their eighth bond, and of two searches for a sevenfold phase, one that keeps it whole is preferred to one that half collapses. Two cells' levels are lined up by the mean electrostatic potential at their O atoms. There is no vibrational, surface or interface energy.", "known_errors": ["The checks against measurements give mean differences, for r²SCAN+rVV10 unless another method is named. Our marks were set beforehand. A value's is in brackets, and changes between compositions or stresses have to be within 50% of their size, with 80% going the right way.", "The polar phase's lattice constants, against measured ones of HfO2 with Ce, Y or Zr and of ZrO2: 0.6% off on 16 values (mark 1%). This met our marks.", "The HSE06 gap, against a film of Hf0.5Zr0.5O2: 6% too high on 1 value (mark 10%). This met our marks.", "The tetragonal phase's energy over the monoclinic's at 0 K, against the heats of that change in hot HfO2 and ZrO2: 28% too high on 2 values (mark 30%); the change is 98% off. This missed our marks.", "Whether the dopants with which one lab found a high remanent polarisation (Y, La, Sr, Ba, Nd, Sm and Er) favour polar over monoclinic HfO2, at 6.25%, more than those with a low one (Al, Ga, In, Mg, Co and Ni): 42 of 42 pairs go the right way. This met our marks. The order within either group wasn't tested.", "Which way HfO2's phases move with more Y, Sr, Ba, Mg or Ce, against experiment: 5 of 6 go the right way. This met our marks. The wrong one is Mg's.", "Other dopants weren't checked, nor the effects of vacancies or strain.", "VASP's r²SCAN+rVV10 differs by 6% on 23 energies (of 36 meV per formula unit on average).", "In undoped crystals, on 33 energies (of 47 meV per formula unit on average), the differences from the RPA are 6% for r²SCAN+rVV10, 33% for r²SCAN, 13% for PBEsol, 35% for LDA and 50% for HSE06.", "A doped cell's stress-free phases are searched twice, the second time harder. So a lower form may remain.", "Another quasi-random arrangement of the dopants changed 84 energies between phases by 24% on average, and 28 meV per formula unit at most."], "energy_over_the_polar_phase_meV_per_formula_unit": {"monoclinic (P2₁/c)": {"r²SCAN+rVV10": -14.9, "r²SCAN": -29.3, "PBEsol": -28.7, "LDA": -16.2, "HSE06": -42.0, "methods_agree_on_the_sign": "yes"}, "antipolar orthorhombic (Pbca)": {"r²SCAN+rVV10": -3.6, "r²SCAN": -1.1, "PBEsol": -1.0, "LDA": -2.0, "HSE06": -1.0, "methods_agree_on_the_sign": "too close to tell"}, "tetragonal (P4₂/nmc)": {"r²SCAN+rVV10": -22.7, "r²SCAN": -21.3, "PBEsol": -23.5, "LDA": -31.8, "HSE06": -26.5, "methods_agree_on_the_sign": "yes"}}, "lowest_of_these": {"r²SCAN+rVV10": "tetragonal", "r²SCAN": "monoclinic", "PBEsol": "monoclinic", "LDA": "tetragonal", "HSE06": "monoclinic"}, "r²SCAN+rVV10_over_the_polar_phase_in_two_other_quasi_random_arrangements_searched_once_meV_per_formula_unit": [{"monoclinic": -26.0, "antipolar": -27.3, "tetragonal": -42.0}, {"monoclinic": -31.0, "antipolar": -1.5, "tetragonal": -33.0}], "changes": {"from": "Hf0.5Zr0.5O2, stress-free", "the monoclinic (P2₁/c) phase's energy over the polar phase's, in meV per formula unit": {"r²SCAN+rVV10": 24.0, "r²SCAN": 26.4, "PBEsol": 27.7, "LDA": 28.0, "HSE06": 23.6, "methods_agree_on_the_sign": "yes"}, "the antipolar orthorhombic (Pbca) phase's energy over the polar phase's, in meV per formula unit": {"r²SCAN+rVV10": 13.2, "r²SCAN": 11.9, "PBEsol": 13.0, "LDA": 13.9, "HSE06": 9.5, "methods_agree_on_the_sign": "yes"}, "the tetragonal (P4₂/nmc) phase's energy over the polar phase's, in meV per formula unit": {"r²SCAN+rVV10": -76.6, "r²SCAN": -77.7, "PBEsol": -74.0, "LDA": -71.0, "HSE06": -80.7, "methods_agree_on_the_sign": "yes"}, "the polar phase's gap, in eV": {"r²SCAN+rVV10": -0.66, "r²SCAN": -0.63, "PBEsol": -0.58, "LDA": -0.6, "HSE06": -0.73, "methods_agree_on_the_sign": "yes"}, "the polar phase's last filled and first empty levels, in eV": {"HSE06": [0.03, -0.7]}}, "phases": {"polar orthorhombic (Pca2₁)": {"search": "PET-MAD relaxed 387 starts, of which 110 kept this phase, and r²SCAN+rVV10 refined 18.", "r²SCAN+rVV10": {"a_b_c_A": [5.261, 5.041, 5.111], "volume_per_cation_site_A3": 33.89, "by_element": {"La": {"coordination": 6.7, "bond_A": 2.418, "bader_charge_e": 2.14}, "Hf": {"coordination": 6.6, "bond_A": 2.124, "bader_charge_e": 2.72}, "Zr": {"coordination": 6.6, "bond_A": 2.142, "bader_charge_e": 2.68}, "Ga": {"coordination": 4.7, "bond_A": 1.956, "bader_charge_e": 2.0}, "O": {"coordination": 3.2, "bond_A": 2.126, "bader_charge_e": -1.35}}, "mean_anion_shifts_from_fluorite_A": {"tetragonal_along_a": 0.325, "polar_along_c": 0.251, "antipolar_along_c": 0.279}, "rms_shift_from_the_pure_phase_A": 0.2}, "r²SCAN": {"a_b_c_A": [5.279, 5.055, 5.127]}, "PBEsol": {"a_b_c_A": [5.253, 5.037, 5.105]}, "LDA": {"a_b_c_A": [5.206, 4.998, 5.063]}, "gap_eV": {"r²SCAN+rVV10": 3.92, "r²SCAN": 3.95, "PBEsol": 3.45, "LDA": 3.45, "HSE06": 4.99}, "lowest_sites_found": [{"what": "anion vacancy", "bonded_sites": ["Ga", "Hf", "Zr"], "nearest_dopant_A": 2.1, "nearest_vacancy_A": 4.8}, {"what": "anion vacancy", "bonded_sites": ["Hf", "La", "Zr"], "nearest_dopant_A": 2.0, "nearest_vacancy_A": 4.8}]}, "monoclinic (P2₁/c)": {"search": "PET-MAD relaxed 171 starts, of which 167 kept this phase, and r²SCAN+rVV10 refined 10.", "r²SCAN+rVV10": {"a_b_c_A": [5.287, 5.122, 5.2], "angles_deg": [90.0, 90.0, 97.8], "volume_per_cation_site_A3": 34.88, "by_element": {"La": {"coordination": 6.9, "bond_A": 2.406, "bader_charge_e": 2.15}, "Hf": {"coordination": 6.5, "bond_A": 2.12, "bader_charge_e": 2.71}, "Zr": {"coordination": 6.6, "bond_A": 2.139, "bader_charge_e": 2.68}, "Ga": {"coordination": 4.6, "bond_A": 1.96, "bader_charge_e": 1.99}, "O": {"coordination": 3.3, "bond_A": 2.126, "bader_charge_e": -1.35}}}, "r²SCAN": {"a_b_c_A": [5.319, 5.15, 5.206], "angles_deg": [90.0, 90.0, 98.2]}, "PBEsol": {"a_b_c_A": [5.296, 5.134, 5.191], "angles_deg": [90.0, 90.0, 98.4]}, "LDA": {"a_b_c_A": [5.235, 5.08, 5.155], "angles_deg": [90.0, 90.0, 98.1]}, "gap_eV": {"r²SCAN+rVV10": 4.3, "r²SCAN": 4.39, "PBEsol": 3.83, "LDA": 3.77, "HSE06": 5.4}, "last_filled_and_first_empty_levels'_shifts_from_the_polar_phase_eV": {"HSE06": [-0.03, 0.39]}, "lowest_sites_found": [{"what": "anion vacancy", "bonded_sites": ["Ga", "Hf", "Zr"], "nearest_dopant_A": 2.1, "nearest_vacancy_A": 8.6}, {"what": "anion vacancy", "bonded_sites": ["Ga", "Hf", "Hf"], "nearest_dopant_A": 2.1, "nearest_vacancy_A": 8.6}]}, "antipolar orthorhombic (Pbca)": {"search": "PET-MAD relaxed 171 starts, of which 171 kept this phase, and r²SCAN+rVV10 refined 18.", "r²SCAN+rVV10": {"a_b_c_A": [5.213, 5.053, 5.121], "volume_per_cation_site_A3": 33.72, "by_element": {"La": {"coordination": 6.8, "bond_A": 2.412, "bader_charge_e": 2.15}, "Hf": {"coordination": 6.6, "bond_A": 2.126, "bader_charge_e": 2.72}, "Zr": {"coordination": 6.5, "bond_A": 2.14, "bader_charge_e": 2.68}, "Ga": {"coordination": 5.4, "bond_A": 1.991, "bader_charge_e": 2.01}, "O": {"coordination": 3.3, "bond_A": 2.13, "bader_charge_e": -1.35}}}, "r²SCAN": {"a_b_c_A": [5.229, 5.065, 5.136]}, "PBEsol": {"a_b_c_A": [5.205, 5.05, 5.113]}, "LDA": {"a_b_c_A": [5.16, 5.012, 5.069]}, "gap_eV": {"r²SCAN+rVV10": 4.17, "r²SCAN": 4.19, "PBEsol": 3.71, "LDA": 3.69, "HSE06": 5.31}, "last_filled_and_first_empty_levels'_shifts_from_the_polar_phase_eV": {"HSE06": [0.05, 0.37]}, "lowest_sites_found": [{"what": "anion vacancy", "bonded_sites": ["Ga", "Zr", "Zr"], "nearest_dopant_A": 2.1, "nearest_vacancy_A": 4.7}, {"what": "anion vacancy", "bonded_sites": ["Hf", "Hf", "La"], "nearest_dopant_A": 2.0, "nearest_vacancy_A": 4.7}]}, "tetragonal (P4₂/nmc)": {"search": "PET-MAD relaxed 179 starts, of which 168 kept this phase, and r²SCAN+rVV10 refined 18.", "r²SCAN+rVV10": {"a_b_c_A": [5.127, 5.167, 5.094], "volume_per_cation_site_A3": 33.74, "by_element": {"La": {"coordination": 7.3, "bond_A": 2.423, "bader_charge_e": 2.16}, "Hf": {"coordination": 6.6, "bond_A": 2.136, "bader_charge_e": 2.73}, "Zr": {"coordination": 6.2, "bond_A": 2.133, "bader_charge_e": 2.68}, "Ga": {"coordination": 4.0, "bond_A": 1.88, "bader_charge_e": 1.99}, "O": {"coordination": 3.1, "bond_A": 2.125, "bader_charge_e": -1.36}}, "rms_shift_from_the_pure_phase_A": 0.29, "share_of_Hf_and_Zr_with_eight_bonds_of_those_that_vacancies_allow": 0.81}, "r²SCAN": {"a_b_c_A": [5.141, 5.187, 5.106]}, "PBEsol": {"a_b_c_A": [5.124, 5.15, 5.087]}, "LDA": {"a_b_c_A": [5.08, 5.099, 5.047]}, "gap_eV": {"r²SCAN+rVV10": 4.41, "r²SCAN": 4.42, "PBEsol": 3.96, "LDA": 3.97, "HSE06": 5.54}, "last_filled_and_first_empty_levels'_shifts_from_the_polar_phase_eV": {"HSE06": [0.0, 0.55]}, "lowest_sites_found": [{"what": "anion vacancy", "bonded_sites": ["Hf", "Hf", "Hf", "Hf"], "nearest_dopant_A": 4.3, "nearest_vacancy_A": 5.7}, {"what": "anion vacancy", "bonded_sites": ["Hf", "Hf", "La", "Zr"], "nearest_dopant_A": 2.1, "nearest_vacancy_A": 5.7}]}, "non-polar orthorhombic (Pbcn)": {"search": "PET-MAD relaxed 419 starts, of which 69 kept this phase, and r²SCAN+rVV10 refined 11.", "not_found": "In r²SCAN+rVV10 it relaxed to a structure nearer to the tetragonal phase. It ended 0.36 Å rms from the pure tetragonal phase, with 5 atoms over 0.7 Å from its sites, and 21% of the way to the polar phase. That end lies at -5.1 meV per formula unit from the polar phase."}}, "r²SCAN+rVV10_structure_of_the_polar_phase": {"cell_A": [[10.522, 0.0, 0.0], [0.0, 10.082, 0.0], [0.0, 0.0, 10.223]], "fractional_positions": {"La": "0.0006 0.9848 0.0069; 0.5056 0.5083 0.5166", "Hf": "0.0193 0.0102 0.4942; 0.9801 0.2489 0.7454; 0.0177 0.5045 0.4939; 0.9833 0.7370 0.2525; 0.2704 0.2341 0.4974; 0.2631 0.7367 0.4780; 0.4847 0.2433 0.2488; 0.4837 0.2401 0.7548; 0.5103 0.5094 0.9972; 0.4823 0.7383 0.2461; 0.7339 0.0124 0.7457; 0.7664 0.2498 0.0015; 0.7685 0.2383 0.4960; 0.7465 0.7363 0.0095", "Zr": "0.9897 0.2474 0.2479; 0.0192 0.5220 0.0022; 0.9930 0.7364 0.7245; 0.2376 0.0103 0.2498; 0.2246 0.0312 0.7590; 0.2639 0.2517 0.0061; 0.2353 0.5153 0.7479; 0.2731 0.7376 0.9937; 0.5146 0.0085 0.9982; 0.5185 0.0050 0.4966; 0.7360 0.0142 0.2450; 0.7312 0.5062 0.2520; 0.7426 0.5085 0.7606; 0.7642 0.7407 0.5005", "Ga": "0.2328 0.4836 0.2738; 0.5074 0.7492 0.7574", "O": "0.1347 0.1463 0.1263; 0.1230 0.1481 0.3759; 0.1280 0.1527 0.6231; 0.1191 0.1578 0.8698; 0.0764 0.4253 0.1809; 0.1870 0.4068 0.4377; 0.0694 0.4142 0.6774; 0.1820 0.4174 0.9290; 0.1079 0.6866 0.1004; 0.1183 0.6363 0.3614; 0.1366 0.6447 0.6080; 0.1174 0.6477 0.8593; 0.0668 0.9172 0.2211; 0.1924 0.9144 0.4427; 0.0816 0.9094 0.6756; 0.1872 0.9026 0.9127; 0.3875 0.1101 0.1242; 0.3705 0.0949 0.3754; 0.3777 0.0992 0.6290; 0.3641 0.1128 0.8787; 0.3175 0.3459 0.1847; 0.4313 0.3202 0.4244; 0.3315 0.3549 0.6679; 0.4352 0.3374 0.9332; 0.3885 0.6163 0.1150; 0.3544 0.6049 0.3561; 0.3729 0.6802 0.6424; 0.3670 0.5943 0.8753; 0.3234 0.8488 0.1673; 0.4329 0.8366 0.4236; 0.4361 0.8467 0.9064; 0.6349 0.1464 0.1216; 0.6200 0.1414 0.3701; 0.6310 0.1467 0.6221; 0.6140 0.1430 0.8744; 0.5661 0.4086 0.1790; 0.6896 0.4010 0.4223; 0.5788 0.4073 0.7149; 0.6906 0.4259 0.9460; 0.6269 0.6413 0.1275; 0.6242 0.6562 0.3710; 0.6519 0.6456 0.6378; 0.6112 0.6503 0.8771; 0.5774 0.9014 0.1675; 0.6876 0.9121 0.4262; 0.5684 0.9055 0.6761; 0.7037 0.9126 0.9260; 0.8774 0.1217 0.1278; 0.8726 0.1040 0.3721; 0.8854 0.1043 0.6215; 0.8584 0.1233 0.8671; 0.8265 0.3484 0.1753; 0.9375 0.3371 0.4276; 0.8181 0.3435 0.6692; 0.9259 0.3635 0.9142; 0.8726 0.6072 0.1258; 0.8694 0.6047 0.3760; 0.8900 0.6008 0.6231; 0.8742 0.6535 0.8797; 0.8350 0.8539 0.1550; 0.9379 0.8350 0.4394; 0.8297 0.8486 0.6857"}}, "run_times": ["one phase's search with PET-MAD, and its r²SCAN+rVV10 relaxations in our DFT code, 20 runs (94 atoms): 625 to 10,753 s each on 8 vCPUs (AMD EPYC, Intel Xeon).", "tighter r²SCAN+rVV10 relaxations of the phases in our DFT code, 12 runs (94 atoms): 50 to 1,095 s each on 8 vCPUs (AMD EPYC, Intel Xeon).", "r²SCAN+rVV10 single points in our DFT code, with a search for lower electronic states and Bader charges (94 atoms): 1,300 s on 16 vCPUs (Intel Xeon).", "the phases, bands and saddle relaxed again in r²SCAN, in our DFT code, with steps from PET-MAD (94 atoms): 2,251 s on 8 vCPUs (Intel Xeon).", "tighter r²SCAN relaxations of the phases in our DFT code (94 atoms): 407 s on 8 vCPUs (Intel Xeon).", "r²SCAN single points in our DFT code, with a search for lower electronic states (94 atoms): 836 s on 8 vCPUs (Intel Xeon).", "the phases, bands and saddle relaxed again in PBEsol, in our DFT code, with steps from PET-MAD (94 atoms): 851 s on 8 vCPUs (Intel Xeon).", "tighter PBEsol relaxations of the phases in our DFT code (94 atoms): 295 s on 8 vCPUs (Intel Xeon).", "PBEsol single points in our DFT code, with a search for lower electronic states (94 atoms): 232 s on 8 vCPUs (Intel Xeon).", "the phases, bands and saddle relaxed again in LDA, in our DFT code, with steps from PET-MAD (94 atoms): 1,875 s on 8 vCPUs (Intel Xeon).", "tighter LDA relaxations of the phases in our DFT code (94 atoms): 382 s on 8 vCPUs (Intel Xeon).", "LDA single points in our DFT code, with a search for lower electronic states (94 atoms): 262 s on 8 vCPUs (Intel Xeon).", "HSE06 single points in our DFT code, with a search for lower electronic states (94 atoms): 2,325 s on 16 vCPUs (Intel Xeon).", "r²SCAN+rVV10 single points in our DFT code, with a search for lower electronic states, 2 runs (94 atoms): 157 to 160 s each on 16 vCPUs (Intel Xeon).", "HSE06 single points in our DFT code, with a search for lower electronic states (94 atoms): 14 s on one H100."]}